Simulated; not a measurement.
{"formula": "Ba2Ag3InSn4", "space_group": "P-4m2", "property": "orbital make-up of the electronic states", "method": {"name": "r²SCAN, with Löwdin's projections of the states", "program": "our DFT code", "known_error": "In our tests on 61 crystals, our DFT code and VASP agreed within 0.05 eV on a centre and 1 point on a share nine times in ten, but another choice of orbitals often changes a share by 10 to 60% of itself, and typically moves a centre by 0.1 eV, or by 0.3 for an early metal's d and 0.7 for a metal's p."}, "notes": ["Our DFT code projects the states on free atoms' orbitals, made orthogonal by Löwdin's method, and our own script averages over energy, so counts and shares are approximate.", "A shell's centre is the mean energy of the middle 80% of its filled states, over all its element's atoms, and its marks are the means around their 10% and 90% points. Its count includes its share of the bonds, so a formally empty shell has one too.", "Energies are from the Fermi level, and states are counted down to −12 eV, or −17 for Ba 5p, In 5s, In 5p, Sn 5s and Sn 5p. A shell may have gaps between its marks, so its centre is a mean and needn't be a level. Weight in a distant band can pull a mark far out, and the centre too.", "Densities of states are of both spins, and are converged to about 5%, except beside narrow peaks and in dips. Those at the Fermi level are averaged over about 0.1 eV, so beside a steep edge they take in its tail.", "The rest of the states lies in shells that aren't named, such as most elements' outer s, or in no orbital, as between the atoms. Most metals' empty p shells aren't projected on, so their neighbours' counts and shares take in part of that weight.", "The empty d shell of Ba is projected on for the shares, and not for the counts.", "The d shell of Ba is wide enough to take in part of the neighbours' states, so its weight at the Fermi level can be too high.", "These states are calculated without spin–orbit coupling, which would split Ba 5p, In 5p and Sn 5p."], "structure": {"cell": {"a": 4.783, "c": 12.037}, "sites": [["Ba", "2g", 0, 0.5, 0.2514], ["Ag", "1a", 0, 0, 0], ["Ag", "2g", 0, 0.5, 0.6312], ["In", "1b", 0.5, 0.5, 0], ["Sn", "1c", 0.5, 0.5, 0.5], ["Sn", "1d", 0, 0, 0.5], ["Sn", "2g", 0, 0.5, 0.8609]], "relaxed_in": "r²SCAN", "starting_structure": "a calculated one from the Alexandria database"}, "values": {"filled_shells": {"Ba 5p": {"electrons_per_atom": 6.0, "centre_eV": -13.82, "lower_mark_eV": -13.9, "upper_mark_eV": -13.5}, "Ag 4d": {"electrons_per_atom": 9.8, "centre_eV": -4.99, "lower_mark_eV": -5.6, "upper_mark_eV": -4.1}, "In 5s": {"electrons_per_atom": 1.2, "centre_eV": -6.01, "lower_mark_eV": -8.9, "upper_mark_eV": -2.6}, "In 5p": {"electrons_per_atom": 2.2, "centre_eV": -3.54, "lower_mark_eV": -8.1, "upper_mark_eV": -0.9}, "Sn 5s": {"electrons_per_atom": 1.6, "centre_eV": -7.19, "lower_mark_eV": -9.1, "upper_mark_eV": -2.6}, "Sn 5p": {"electrons_per_atom": 3.2, "centre_eV": -2.37, "lower_mark_eV": -6.1, "upper_mark_eV": -0.4}}, "states_at_the_fermi_level_per_eV_per_atom": 0.43, "mean_states_per_eV_per_atom_in_ranges_from_the_fermi_level": {"−1.5 to 0 eV": 0.5, "−0.3 to 0 eV": 0.43, "0 to 0.3 eV": 0.33, "0 to 1.5 eV": 0.26}, "shares_at_the_fermi_level_percent": {"Sn 5p": 57, "Ba 5d": 19, "Ag 4d": 6, "Sn 5s": 4, "In 5p": 4, "In 5s": 2, "the rest": 8}, "states_at_the_fermi_level_per_eV_per_atom_of_its_element": {"Ba 5d": 0.42, "Ag 4d": 0.088, "In 5s": 0.076, "In 5p": 0.16, "Sn 5s": 0.046, "Sn 5p": 0.61}}, "ground_state": {"method": "r²SCAN", "program": "our DFT code", "energy_above_hull_meV_per_atom": 0, "magnetic_order": "none"}, "notes_on_the_results": {"notes": ["Within 1.5 eV of the Fermi level the density of states, per eV and atom and averaged over about 0.1 eV, is highest (0.67) at −1.20 eV. It stays above half of that from −2.73 to +0.08 eV, which reaches beyond those 1.5 eV. Within 1.5 eV of the Fermi level it is lowest (0.094) at +0.65 eV."]}, "run_times": {"this_property": ["Our DFT code, r²SCAN single point with density of states, 2 runs (10 atoms, 192 k-points, 1,176-point k-mesh for the density of states): 46 to 47 s each on 16 vCPUs (AMD EPYC).", "Of these, the runs added for the analysis of the shells (methods run: r²SCAN) used 12 vCPU-minutes.", "Of these, the runs added for the analysis of the Fermi level (methods run: r²SCAN) used 13 vCPU-minutes.", "A calculation may also rest on runs that weren't added for it."]}}